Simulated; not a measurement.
{"formula": "SrAg4Zn", "space_group": "P-6m2", "property": "relaxed structure and formation energy", "method": {"name": "r²SCAN", "program": "dft", "known_error": "On alloys and other crystals with few anions or none in our tests, it missed measured formation enthalpies by 0.05 eV per atom and volumes by 1.5% on average. Its competing phases and elements may have used any of our builds. Put on one zero, their energies agreed within 0.13 meV per atom in nine of ten, but about one magnetic run in fifty ended in another state."}, "notes": ["A learned potential took the relaxation's first steps, and DFT finished it. No distortion of lower symmetry was looked for, except any that an order of spins or orbitals brings, so the crystal may be unstable against one.", "The hull is built from a list of measured and predicted phases of these elements, in the same method. Most of those were relaxed by a learned potential and then loosely by DFT, which in a few left the potential's cell as it was.", "In our tests the cohesive energies of 22 transition metals missed by 0.4 eV per atom on average, and a compound carries its elements' errors in proportion.", "The states at the Fermi level are averaged over about 0.1 eV.", "A label such as Ag1 counts that element's sites, in the structure's order.", "The formation energy is relative to fcc Sr (ferromagnetic in r²SCAN, unlike the real metal; the moments lower that metal by about 8 meV per Sr atom), fcc Ag and hcp Zn.", "Our list of phases has no other structure of this formula, so none was compared."], "structure": {"cell": {"a": 5.759, "c": 4.404}, "sites": [["Sr", "1a", 0, 0, 0], ["Ag", "1c", "1/3", "2/3", 0], ["Ag", "3k", 0.5029, 0.4971, 0.5], ["Zn", "1e", "2/3", "1/3", 0]], "relaxed_in": "r²SCAN", "before_relaxation": {"source": "a calculated one, made by putting other elements into a structure from the Materials Project or the Crystallography Open Database and relaxing it with the learned potential PET-OMat", "space_group": "P-6m2", "cell": {"a": 5.845, "c": 4.434}, "sites": [["Sr", "1a", 0, 0, 0], ["Ag", "1c", "1/3", "2/3", 0], ["Ag", "3k", 0.5023, 0.4977, 0.5], ["Zn", "1e", "2/3", "1/3", 0]]}}, "values": {"formation_energy_eV_per_atom": -0.182, "energy_above_hull_meV_per_atom": 19, "cohesive_energy_eV_per_atom": 2.64, "band_gap_eV": 0.0, "states_at_fermi_level_per_eV_per_atom": 0.39, "unenhanced_sommerfeld_coefficient_mJ_per_K2_per_mol_of_atoms": 0.91, "density_g_per_cm3": 7.67, "volume_Å3_per_atom": 21.08, "magnetic_order": "none", "dimensions_of_bonding": 3, "is_polar": false, "nearest_neighbours_Å": {"Ag–Zn": 2.74, "Ag–Ag": 2.78, "Sr–Ag": 3.33}, "neighbours": {"Sr": "15 Ag (3 at 3.33 and 12 at 3.63 Å) and 3 Zn at 3.33 Å", "Ag1": "6 Ag at 2.78 Å, 3 Sr at 3.33 Å and 3 Zn at 3.33 Å", "Ag2": "2 Zn at 2.74 Å, 6 Ag (2 at 2.78, 2 at 2.83 and 2 at 2.93 Å) and 4 Sr at 3.63 Å [icosahedron]", "Zn": "9 Ag (6 at 2.74 and 3 at 3.33 Å) and 3 Sr at 3.33 Å"}, "lowest_mixture_of_other_formulas": [{"formula": "SrAg5", "space_group": "P6/mmm", "share_of_atoms": 0.542, "formation_energy_eV_per_atom": -0.181, "structure_is_from": "the Materials Project"}, {"formula": "Sr2Ag6Zn3", "space_group": "R-3c", "share_of_atoms": 0.395, "formation_energy_eV_per_atom": -0.226, "structure_is_by_analogy": true}, {"formula": "Sr4Zn51", "space_group": "R-3", "share_of_atoms": 0.064, "formation_energy_eV_per_atom": -0.219, "structure_is_from": "the Materials Project"}], "energy_above_that_mixture_meV_per_atom": 19}, "notes_on_the_results": {"notes": ["No lower state came from starting with parallel spins."]}, "run_times": {"relaxation_and_ground_state": ["The learned potential PET-MAD, first guess at the structure, which DFT may not use (6 atoms): 14 s on 4 vCPUs (AMD EPYC).", "r²SCAN single point, 5 runs (6 atoms): from 8 s (288 k-points, light settings) to 18 s (891 k-points) on 4 vCPUs (AMD EPYC), summing to 61 s.", "r²SCAN relaxation (6 atoms, 441 k-points, 4 steps): 14 s on 4 vCPUs (AMD EPYC).", "r²SCAN single point with band energies (6 atoms, 441 k-points, bands at 166 k-points): 21 s on 4 vCPUs (AMD EPYC).", "Together these used 7.3 vCPU-minutes."]}}